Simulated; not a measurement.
{"formula": "HfCoCuAl", "space_group": "P-3m1", "property": "Bader charges", "method": {"name": "r²SCAN, with Bader's analysis of the density", "program": "our DFT code", "known_error": "In our tests on over 100 crystals, our DFT code's and VASP's mean charges of an element differed by 0.01 e in the median, and by about 0.3 e at most, in perchlorates, where our DFT code's match a calculation with all the electrons."}, "notes": ["A Bader charge is not an oxidation state: in a salt it's usually smaller, and in an alloy it also counts how the atoms share the space.", "Our own script averages the atoms' charges, and gives any maximum of the density on a bond between two like atoms of a non-metal or metalloid to those atoms.", "Electrons between the atoms, as in an electride, count as an atom's unless the density has a maximum there.", "The values leave out spin–orbit coupling.", "The remaining notes are on the crystal's structure and ground state.", "r²SCAN puts the magnetic metals Cr, Fe and Co too low in energy beside many of their compounds, so one that has been made can seem unstable, most of all where that element is among its competing phases.", "r²SCAN can give a metal moments that are too large, or that the real one lacks, and can choose the wrong order."], "values": {"mean_charges_e": {"Hf": 1.56, "Co": -1.62, "Cu": -1.39, "Al": 1.44}, "mean_basin_volumes_Å3": {"Hf": 14.0, "Co": 18.1, "Cu": 17.9, "Al": 8.8}}, "structure": {"cell": {"a": 4.129, "c": 7.951}, "sites": [["Hf", "2d", "1/3", "2/3", 0.2349], ["Co", "2d", "1/3", "2/3", 0.9071], ["Cu", "2d", "1/3", "2/3", 0.5836], ["Al", "1a", 0, 0, 0], ["Al", "1b", 0, 0, 0.5]], "relaxed_in": "r²SCAN", "starting_structure": "a calculated one from the Open Quantum Materials Database"}, "ground_state": {"method": "r²SCAN", "program": "our DFT code", "energy_above_hull_meV_per_atom": 87, "magnetic_order": "antiferromagnetic"}, "run_times": {"this_property": ["Our DFT code, r²SCAN single point with Bader charges (32 atoms, 288 k-points, spin-polarised): 6.7 min on 16 vCPUs (AMD EPYC)."]}}